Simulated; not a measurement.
{"subject": "a clean grain boundary", "material": "Ag (fcc)", "boundary": "Σ21 (111) twist boundary", "method": "Plane-wave PAW DFT in our DFT code, at 0 K, without vibrations or spin–orbit coupling. The cell is a periodic bicrystal of 91 atoms, with two equivalent boundaries about 16 Å apart. r²SCAN relaxed its atoms (to 0.01 eV/Å, from a shaken start in place of the program's test for saddles) and its third vector, with the other two held at r²SCAN's bulk lattice. The boundary's energy is the bicrystal's excess over the perfect crystal, on the same k-points in the plane. The work of separation is the energy to part one boundary into two faces in the same repeat, so it has no plastic work and no larger reconstruction. The faces are as the cut leaves them, and may keep part of the boundary. r²SCAN relaxed the faces on a coarser mesh, and their energy is on the bicrystal's. The values in PBEsol and RPBE are single points on r²SCAN's structures, scaled evenly to each method's own bulk volume. The bicrystal's mesh has 72 k-points, a Gaussian smearing of 0.15 eV is extrapolated to none, and the smooth cutoff's middle is 450 eV in r²SCAN, 450 eV in PBEsol and 450 eV in RPBE. The search for lower electronic states was on for these energies.", "search": "Potentials only proposed the structures. 2,254 trials, many with annealing, varied the grains' slide and the boundary's number of atoms, in repeats of up to 2 coincidence cells. Most ran on the learned potential NEP89, and the learned potential PET-MAD ranked the best. The first two searches, which were independent, ended on the same energy. r²SCAN relaxed 4 candidates, and this is the lowest that ended soundly, or the simplest within 0.003 J/m² plus 0.7% of it. The cut is the weakest that the potential found among 78 flat and wavy ones.", "lab_check": "This sort missed its lab check, of clean boundaries in metals. The median of three of our higher-energy boundaries stood for a polycrystal. The energies were measured hot, and ours are at 0 K. Works of separation are unchecked.", "our_tests": "These are of samples from all our crystals. Of 62 boundaries searched again, about three times as long and from other seeds, 4 fell by 3 to 5% in energy and no other by over 1%. In 30, grains 1.7 times as thick changed the energy by 1.3% on average (at most 6.5%), and the excess volume by 0.03 Å (10% of its mean). Relaxing 13 again, with no symmetry and the program's own tolerances and test for saddles, left 12 within 0.5%, while one grain of the other transformed. On six, VASP's r²SCAN was within 3% of our DFT code's in the work of separation, and in the energy within 4%, or 0.003 J/m² for a twin of 0.02.", "doubts": ["Some of these results are doubtful; see the notes after them."], "geometry": {"disorientation_deg": 21.8, "lower_grain's_directions": {"x": "[5-4-1]", "y": "[12-3]"}, "r²SCAN_lattice_constants_A": [4.105, 4.105, 4.105], "in_series": ["twist on (111), at 21.8° (the twist angle)"]}, "boundary_energy_J_m2": {"r²SCAN": 0.207, "PBEsol": 0.254, "RPBE": 0.168}, "work_of_separation_J_m2": {"r²SCAN": 1.64, "PBEsol": 1.78, "RPBE": 0.95}, "agreement": "The methods agree on the sign of the boundary's energy, and span 42% of r²SCAN's value. The methods agree on the sign of the work of separation, and span 51% of r²SCAN's value.", "r²SCAN_plain_faces": {"about": "r²SCAN relaxed the perfect crystal's slab, 14 Å thick or more and in its smallest repeat, at the flat cut on this plane that the potential found weakest. Where the grains' planes differ, it's the mean of their two slabs. The work to those faces is the work of that cleaving less the boundary's energy.", "work_of_cleaving_the_perfect_crystal_J_m2": 1.84, "work_of_separation_to_those_faces_J_m2": 1.63}, "r²SCAN_form": {"about": "A bond joins atoms within 3.5 Å. An atom is disturbed if its nearest shells, of twelve or more atoms, lie, as a root mean square, over a tenth of the shortest bond from their places in either grain. A hole's radius is the distance from its middle to the nearest nucleus. Counts are for one boundary.", "excess_volume_A3_per_A2": 0.16, "repeat_in_coincidence_cells": 1, "repeat's_area_A2": 51.1, "the_boundary's_plane_is": "no mirror or glide plane", "disturbed_atoms_per_nm2": 27.4, "net_bonds_missing_per_nm2": 7.8, "bonds_cut_in_separation_per_nm2": 33.3, "shortest_distances_A": {"bicrystal": {"Ag–Ag": 2.7}, "bulk": {"Ag–Ag": 2.9}}, "roomiest_hole's_radius_A": {"bicrystal": 2.08, "bulk": 2.05}}, "r²SCAN_sites": {"about": "The 12 most disturbed of the boundary's unlike sites, and then the bulk's.", "columns": ["element", "height_over_the_boundary_A", "in_each_repeat", "bonds", "shortest_bond_A", "mean_bond_A", "voronoi_volume_A3", "bader_charge_e"], "rows": [["Ag", -1.25, 1, 10, 2.7, 2.87, 18.1, 0.0], ["Ag", -1.21, 1, 11, 2.72, 2.91, 18.0, 0.0], ["Ag", -1.15, 1, 12, 2.82, 2.94, 17.7, 0.0], ["Ag", 1.41, 1, 10, 2.7, 2.87, 18.1, 0.0], ["Ag", -1.14, 1, 12, 2.78, 2.93, 17.7, 0.0], ["Ag", 1.28, 1, 12, 2.83, 2.93, 17.7, -0.01], ["Ag", 1.37, 1, 12, 2.72, 2.96, 18.0, 0.0], ["Ag", 1.32, 1, 11, 2.78, 2.9, 17.8, 0.0], ["Ag", -1.2, 1, 12, 2.72, 2.96, 17.9, 0.0], ["Ag", -1.17, 1, 11, 2.77, 2.9, 17.8, 0.0], ["Ag", 1.36, 1, 11, 2.72, 2.91, 17.9, 0.0], ["Ag", 1.31, 1, 12, 2.77, 2.94, 17.7, 0.0], ["Ag", "bulk", null, 12, 2.9, 2.9, 17.3, 0.0]]}, "r²SCAN_other_forms": [{"repeat_in_coincidence_cells": 1, "boundary_energy_J_m2": 0.224, "excess_volume_A3_per_A2": 0.15}], "r²SCAN_structure": {"about": "The relaxed bicrystal, in Cartesian Å. One boundary lies at z = 15.57, and the other at about -1.", "cell": [[6.651, 3.84, 0.0], [-6.651, 3.84, 0.0], [-0.138, -0.113, 31.132]], "atoms": ["Ag 0.45 2.45 0.09", "Ag -2.42 3.04 0.12", "Ag 2.38 4.65 0.12", "Ag -5.21 3.52 0.14", "Ag 3.31 1.99 0.17", "Ag 5.28 4.12 0.18", "Ag -0.51 5.17 0.22", "Ag 1.73 1.37 2.51", "Ag -1.11 1.94 2.51", "Ag -3.96 2.46 2.52", "Ag 0.80 4.10 2.52", "Ag 3.65 3.57 2.53", "Ag -2.08 4.66 2.54", "Ag -0.16 6.85 2.55", "Ag 2.06 3.01 4.90", "Ag 0.15 0.83 4.90", "Ag -0.79 3.57 4.90", "Ag 3.96 5.21 4.90", "Ag -3.65 4.11 4.90", "Ag 1.11 5.75 4.90", "Ag -1.74 6.31 4.91", "Ag 0.47 2.47 7.27", "Ag -5.23 3.56 7.27", "Ag -2.38 3.02 7.27", "Ag 2.38 4.66 7.27", "Ag 3.33 1.92 7.27", "Ag 5.23 4.12 7.27", "Ag -0.47 5.21 7.27", "Ag 1.74 1.37 9.63", "Ag -1.11 1.93 9.64", "Ag 0.79 4.11 9.64", "Ag -3.96 2.47 9.64", "Ag 3.65 3.57 9.64", "Ag -2.06 4.67 9.65", "Ag -0.15 6.85 9.65", "Ag 0.16 0.83 12.00", "Ag 2.08 3.02 12.00", "Ag -3.65 4.11 12.01", "Ag -0.80 3.58 12.02", "Ag 3.96 5.22 12.02", "Ag 1.11 5.74 12.03", "Ag -1.73 6.31 12.03", "Ag 0.51 2.51 14.32", "Ag -5.28 3.56 14.36", "Ag -3.31 5.69 14.37", "Ag 5.21 4.16 14.40", "Ag -2.38 3.03 14.42", "Ag 2.42 4.64 14.42", "Ag -0.45 5.23 14.45", "Ag -2.61 1.56 16.85", "Ag -1.67 4.34 16.87", "Ag -0.66 7.04 16.87", "Ag 1.16 4.87 16.89", "Ag 3.07 2.74 16.93", "Ag -4.45 3.81 16.93", "Ag 0.22 2.09 16.98", "Ag -1.97 5.97 19.26", "Ag -2.90 3.23 19.27", "Ag 0.88 6.53 19.27", "Ag 2.77 4.34 19.28", "Ag -0.07 3.79 19.28", "Ag -1.04 1.02 19.28", "Ag 1.83 1.59 19.30", "Ag -0.39 5.43 21.64", "Ag 4.36 3.78 21.65", "Ag 2.47 5.98 21.65", "Ag -3.23 4.88 21.65", "Ag -1.33 2.68 21.65", "Ag 0.56 0.49 21.65", "Ag 1.51 3.24 21.66", "Ag -1.65 4.33 24.02", "Ag -0.70 7.08 24.02", "Ag 3.09 2.69 24.02", "Ag 1.20 4.89 24.02", "Ag -2.60 1.59 24.02", "Ag -4.50 3.79 24.03", "Ag 0.25 2.14 24.03", "Ag -1.97 5.98 26.37", "Ag 0.90 6.55 26.39", "Ag -0.06 3.78 26.39", "Ag -2.91 3.22 26.40", "Ag -1.02 1.04 26.40", "Ag 2.77 4.34 26.40", "Ag 1.83 1.59 26.41", "Ag -0.36 5.47 28.70", "Ag 4.31 3.76 28.74", "Ag -3.20 4.83 28.75", "Ag -1.30 2.69 28.78", "Ag 0.52 0.53 28.80", "Ag 1.53 3.23 28.81", "Ag 2.47 6.01 28.83"]}, "notes_on_the_results": {"doubts": ["So small an energy is sensitive to the k-points. "]}, "run_times": ["search for the boundary's low forms, on the learned potential NEP89 (in LAMMPS) and the learned potential PET-MAD, 2 runs: 337 to 1,006 s each on 16 vCPUs (AMD EPYC, Intel Xeon).", "r²SCAN relaxation of the bulk, in our DFT code (1 atoms): 17 s on 16 vCPUs (AMD EPYC).", "r²SCAN relaxation of one form of the boundary, with single points of it and of the perfect crystal, in our DFT code, 4 runs (84 to 91 atoms): 809 to 2,050 s each on 16 vCPUs (Intel Xeon).", "r²SCAN single points of the bicrystal and the perfect crystal, in our DFT code, 2 runs (84 to 91 atoms): 63 to 94 s each on one H100.", "search for the weakest cut, on the learned potential PET-MAD (91 atoms): 79 s on 16 vCPUs (AMD EPYC).", "r²SCAN relaxation and single point of the cleaved cell, in our DFT code (91 atoms): 61 s on one H100.", "PBEsol relaxation of the bulk, in our DFT code (1 atoms): 20 s on 16 vCPUs (AMD EPYC).", "PBEsol single points of the bicrystal and the perfect crystal, in our DFT code (91 atoms): 49 s on one H100.", "PBEsol single point of the cleaved cell, in our DFT code (91 atoms): 33 s on one H100.", "RPBE relaxation of the bulk, in our DFT code (1 atoms): 13 s on 16 vCPUs (AMD EPYC).", "RPBE single points of the bicrystal and the perfect crystal, in our DFT code (91 atoms): 71 s on one H100.", "RPBE single point of the cleaved cell, in our DFT code (91 atoms): 34 s on one H100.", "search for the perfect crystal's weakest flat cut, on the learned potential PET-MAD (6 atoms): 12 s on 8 vCPUs (Intel Xeon).", "r²SCAN relaxation and single point of the cleaved cell, in our DFT code (6 atoms): 54 s on 8 vCPUs (AMD EPYC)."]}